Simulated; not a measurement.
{"formula": "Sc2NiZn", "space_group": "P4/mmm", "property": "plasma frequency and Fermi velocity", "method": {"name": "r²SCAN", "program": "The DFT code and BoltzTraP2 26.3.1", "known_error": "In our tests on 28 metals, its plasma frequencies missed the measured ones by 13% in the median and were mostly too high, most of all in the magnets Fe and FeSn, at 1.7 and 2.6 times the measured."}, "notes": ["BoltzTraP2 interpolated the bands from 671 irreducible k-points. The sums over the Fermi surface are at 300 K, without spin–orbit coupling. The plasma frequency is Drude's, unscreened. All electrons are taken to have one mean free path λ, which isn't calculated. Correlations that make electrons heavier are left out."], "caution": "The crystal's structure or ground state is in some doubt; see the notes after the results.", "values": {"plasma_frequency_eV": 4.92, "rms_fermi_velocity_1e5_m_per_s": 5.15, "resistivity_times_mean_free_path_1e-16_ohm_m2": 10.7, "lowest_plasma_frequency_eV": 4.38, "highest_plasma_frequency_eV": 5.17, "resistivity_times_mean_free_path_along_best_axis_1e-16_ohm_m2": 9.85, "resistivity_times_mean_free_path_along_worst_axis_1e-16_ohm_m2": 13.1}, "structure": {"cell": {"a": 3.214, "c": 6.588}, "sites": [["Sc", "2g", 0, 0, 0.2324], ["Ni", "1c", 0.5, 0.5, 0], ["Zn", "1d", 0.5, 0.5, 0.5]], "relaxed_in": "r²SCAN", "starting_structure": "a calculated one from the Alexandria database"}, "ground_state": {"method": "r²SCAN", "program": "dft", "energy_above_hull_meV_per_atom": 0, "magnetic_order": "none"}, "notes_on_the_results": {"notes": ["The plasma frequency is 5.17 eV in the ab plane and 4.38 along c, with a root mean square of 4.92. On their own k-mesh, these sums have 0.59 states per eV and atom at the Fermi level.", "The resistivity times λ is 9.85 × 10⁻¹⁶ Ω m² in the ab plane and 13.1 along c, with a harmonic mean of 10.7.", "The remaining notes are on the crystal's structure and ground state.", "Learned potentials relaxed some other structures of this formula and put them higher, and DFT didn't calculate them, so one may still be lower."]}, "run_times": {"this_property": ["r²SCAN single point with band energies, 5 runs (4 atoms, 648 k-points): from 9 s (bands at 108 k-points) to 16 s (bands at 671 k-points) on 4 vCPUs (AMD EPYC), summing to 58 s.", "BoltzTraP2, band interpolation and Boltzmann transport, 3 runs (4 atoms, 4 bands): from 7 s (108 irreducible k-points) to 9 s (671 irreducible k-points) on 4 vCPUs (AMD EPYC), summing to 24 s.", "Together these used 5.5 vCPU-minutes."]}}